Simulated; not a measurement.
{"formula": "Ir2(SO4)3", "space_group": "R-3", "property": "band gap", "method": {"name": "HSE06, without phonons or spin–orbit coupling, but for the values that name the coupling", "program": "dft", "known_error": "We have no test on such crystals, and in our tests on nine compounds of Pd, Pt or Ir without moments, none an oxide, fluoride or chloride, HSE06 missed the measured gap by 0.3 eV on average, either way."}, "notes": ["If this gap lies between the filled and the empty d levels of Ir, excitations within that shell can absorb light far below it.", "HSE06's band edges were sought on its k-mesh, at points where the ground state's bands lie at or near their edges, and where its own levels pointed to a narrower gap. So a place that symmetry doesn't fix is usually taken from those bands, and is only rough.", "The change that spin–orbit coupling makes to the gap is from HSE06 made self-consistent with it.", "Coordinates of k are in the reciprocal axes of the conventional cell."], "structure": {"cell": {"a": 8.169, "c": 22.211}, "sites": [["Ir", "6c", 0, 0, 0.1433], ["Ir", "6c", 0, 0, 0.3466], ["S", "18f", 0.0029, 0.2944, 0.7493], ["O", "18f", 0.0011, 0.2145, 0.8086], ["O", "18f", 0.0539, 0.2174, 0.0869], ["O", "18f", 0.097, 0.5281, 0.0671], ["O", "18f", 0.0939, 0.525, 0.3693]], "relaxed_in": "r²SCAN", "starting_structure": "a guess, made by putting other elements into another crystal's structure, and relaxing or resizing it with learned potentials"}, "values": {"band_gap_eV": 3.94, "gap_type": "indirect", "valence_top_at": "near k = (0.06, 0.47, 0.47)", "conduction_bottom_at": "Γ", "least_direct_gap_eV": 3.98, "least_direct_gap_at": "near k = (0.01, 0.32, 0.73)", "band_gap_with_spin_orbit_eV": 3.84, "least_direct_gap_with_spin_orbit_eV": 3.92}, "ground_state": {"method": "r²SCAN", "program": "dft", "energy_above_hull_meV_per_atom": 0, "band_gap_eV": 2.44, "band_gap_with_spin_orbit_eV": 2.34, "magnetic_order": "none"}, "run_times": {"this_property": ["HSE06 single point with band energies, 2 runs (34 atoms): 26 s (2×2×2 k-mesh, bands at 2 k-points) and 56 s (25 k-points, bands at 6 k-points) on 16 vCPUs (AMD EPYC).", "HSE06+SOC single point with band energies (34 atoms, 2×2×2 k-mesh, bands at 2 k-points): 99 s on 32 vCPUs (AMD EPYC).", "Together these used 75 vCPU-minutes."]}}